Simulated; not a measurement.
{"formula": "MoS2", "space_group": "P6_3/mmc", "property": "a dopant's or impurity's charge states, levels and formation energy", "of": {"defect": "Sb on Mo's site"}, "series": ["Guests on Mo's site in MoS2 (P6_3/mmc)", "Sb on Mo's site in different crystals"], "results": {"r²SCAN+rVV10": {"method": {"name": "r²SCAN+rVV10 supercell at one k-point, searched from several starting structures in PBEsol, corrected for its size, and set against HSE06's band edges, with the energies of the states that are stable or nearly so from a larger supercell of 114 atoms at four k-points", "program": "VASP 6.6.1 for the supercells and the alignment of the band edges, and our DFT code for the host's permittivities, gap in HSE06 and competing phases, with our own scripts for the search, the relaxations and the size correction", "known_error": "As it's run here, 16 levels of single donors were 0.12 eV from measured ones on average, or 39% of their mean depth. It gave no value for 4 more, which may be the harder ones. The tests of the method as it's run here weren't blind: the calculation, and our rules for which values count, were refined after results on those cases had been seen, though nothing was fitted to them. With earlier builds and no larger supercell, a blind test missed our pass mark on 20 donors, whose depths were 0.15 eV from measured ones on average (75% of the mean depth). Formation energies were checked only for 8 interstitial 3d metals in Si, and were 0.43 eV (16%) from measured ones on average, and mostly too low.", "formation_energies": "They are VASP's, all lowered by 0.03 eV, which is our DFT code's difference from it on single points at a charge of −1, each with its own elements. That is because VASP's PAW files here are lighter."}, "values": {"host_band_gap_in_HSE06_eV": 1.48, "stable_charges": [0, -1, -2], "transition_levels": [{"charges": "0/-1", "above_valence_band_eV": 0.27, "below_conduction_band_eV": 1.21}, {"charges": "-1/-2", "above_valence_band_eV": 1.39, "below_conduction_band_eV": 0.09}], "formation_energy_with_fermi_level_at_valence_band_top_eV": {"+1": 3.62, "0": 3.56, "-1": 3.83, "-2": 5.21, "-3": 7.19}, "formation_energy_with_fermi_level_in_mid_gap_eV": 3.09, "growth_for_these_energies": {"favours_the_defect": "most", "chemical_potentials_from_elements_at_0_K_eV": {"Sb": -0.79, "Mo": -2.97}, "in_equilibrium_with": ["elemental S", "solid Sb₂S₃ from the Materials Project"]}, "unpaired_electrons": {"0": 1, "-1": 0, "-2": 1}, "capture_of_a_carrier": {"check_of_the_relaxation_energy": {"method": "r²SCAN+rVV10 in VASP, on its own structures, corrected for each cell's size", "in_the_first_supercell_at_one_k_point_eV": 0.04, "in_114_atoms_with_four_k_points_eV": 0.04}, "charge_before": 0, "captures": "electron", "zero_phonon_line_eV": 1.21, "relaxation_energy_eV": 0.04, "mean_phonon_energy_meV": null, "huang_rhys_factor": null, "classical_barrier_to_nonradiative_capture_eV": null, "emission_peak_if_radiative_eV": 1.17, "emission_width_at_300_K_eV": 0.11}}, "bader_charges": {"method": "Bader's partition of r²SCAN+rVV10's density in our DFT code, on VASP's structures and spins, in units of e. They are usually much smaller than formal charges.", "by_the_cell's_charge": {"0": {"guest": 1.54, "atom_that_it_replaces": 1.32, "nearest_neighbours": [{"element": "S", "count": 6, "mean_charge": -0.68, "in_the_perfect_crystal": -0.66}]}, "−1": {"guest": 1.57, "atom_that_it_replaces": 1.32, "nearest_neighbours": [{"element": "S", "count": 6, "mean_charge": -0.72, "in_the_perfect_crystal": -0.66}]}, "−2": {"guest": 1.39, "atom_that_it_replaces": 1.32, "nearest_neighbours": [{"element": "S", "count": 6, "mean_charge": -0.75, "in_the_perfect_crystal": -0.66}]}}}, "second_code": {"method": "Our DFT code repeated the stable states in r²SCAN+rVV10 as single points on VASP's structures and spins, with its own PAW files and its own energies of the elements. It then searched each for a lower electronic state, with the spin free and the atoms held. The structures, the band edges, any change in a larger supercell and any hydrogen-like estimate are taken from the first calculation, so those aren't checked.", "levels_above_valence_band": {"(0/−1)": {"VASP_eV": 0.27, "dft_eV": 0.26, "difference_as_percent_of_the_gap": -0.7}, "(−1/−2)": {"VASP_eV": 1.39, "dft_eV": 1.38, "difference_as_percent_of_the_gap": -0.4}}, "formation_energy_from_the_elements_in_mid_gap": {"VASP_eV": 5.29, "dft_eV": 5.27, "difference_as_percent": -0.5}, "search_by_charge": {"0": "It found no state more than 0.05 eV lower.", "−1": "It found no state more than 0.05 eV lower.", "−2": "It found no state more than 0.05 eV lower."}}, "g0w0": {"method": "Our DFT code ran G₀W₀ from r²SCAN, without spin–orbit coupling, on the host's own cell, with a k-mesh of 5×5×2, and on the defect's closed shells, with the supercell's 54 sites and one k-point. A closed shell's quasiparticle gives the level with the atoms held, and our own code corrects that for the cell's size, taking its charge as a point. It also adds the change that treating the layers as dielectric slabs makes to r²SCAN+rVV10's level in that cell. VASP's energy of the relaxation that follows is added where an electron leaves, and subtracted where one arrives. A level that takes several electrons at once is the mean of its steps. These levels weren't converged in the cell's size or checked against measurements, and a d or f level can depend strongly on the functional from which G₀W₀ starts.", "host's_gap_eV": 1.41, "levels": {"(0/−1)": {"r²SCAN+rVV10's_level_as_percent_of_HSE06's_gap": 18, "G₀W₀'s_level_above_its_valence_band_eV": 0.24, "as_percent_of_its_gap": 17, "steps": [{"from_charge": -1, "to_charge": 0, "G₀W₀'s_level_with_the_atoms_held_eV": 0.38, "r²SCAN+rVV10's_relaxation_energy_eV": 0.04, "change_in_a_larger_supercell_eV": -0.18}]}}}}, "HSE06": {"method": {"name": "HSE06 supercell at one k-point, with the atoms relaxed from where r²SCAN+rVV10 left them after a search in PBEsol, and also from where the other hybrid did, and corrected for its size, with r²SCAN+rVV10's changes of energy in a larger supercell of 114 atoms at four k-points", "program": "Our DFT code, after the semilocal runs in VASP 6.6.1, with our own scripts for the search, the relaxations and the size correction", "known_error": "As it's run here, 19 levels of single donors were 0.10 eV from measured ones on average, or 32% of their mean depth. It gave no value for 1 more, which may be the harder ones. The tests of the method as it's run here weren't blind: the calculation, and our rules for which values count, were refined after results on those cases had been seen, though nothing was fitted to them. With an earlier build of VASP, no larger supercell and the atoms held, a blind test missed our pass mark on 20 donors, whose depths were 0.13 eV from measured ones on average (59% of the mean depth)."}, "values": {"host_band_gap_eV": 1.35, "stable_charges": [0, -1, -2], "transition_levels": [{"charges": "0/-1", "above_valence_band_eV": 0.1, "below_conduction_band_eV": 1.25}, {"charges": "-1/-2", "above_valence_band_eV": 1.34, "below_conduction_band_eV": 0.01}]}}, "DD-RSH-CAM": {"method": {"name": "DD-RSH-CAM supercell at one k-point, with the atoms relaxed from where r²SCAN+rVV10 left them after a search in PBEsol, and also from where the other hybrid did, and corrected for its size, with r²SCAN+rVV10's changes of energy in a larger supercell of 114 atoms at four k-points", "program": "Our DFT code, after the semilocal runs in VASP 6.6.1, with our own scripts for the search, the relaxations and the size correction", "known_error": "As it's run here, 20 levels of single donors were 0.15 eV from measured ones on average, or 50% of their mean depth, and mostly too deep. The tests of the method as it's run here weren't blind: the calculation, and our rules for which values count, were refined after results on those cases had been seen, though nothing was fitted to them. With an earlier build of VASP, no larger supercell and the atoms held, a blind test missed our pass mark on 17 donors, whose depths were 0.19 eV from measured ones on average (79% of the mean depth)."}, "values": {"host_band_gap_eV": 1.38, "stable_charges": [0, -1, -2], "transition_levels": [{"charges": "0/-1", "above_valence_band_eV": 0.14, "below_conduction_band_eV": 1.24}, {"charges": "-1/-2", "above_valence_band_eV": 1.35, "below_conduction_band_eV": 0.02}]}}}, "agreement": "The functionals r²SCAN+rVV10, HSE06 and DD-RSH-CAM agree that this defect can turn negative (an acceptor level), and that it is stable at a charge of 0, −1 and −2. A level counts here however deep it is, and needn't dope the crystal. Of the levels that can be compared, (0/−1) differs most: r²SCAN+rVV10, HSE06 and DD-RSH-CAM put it 18%, 7% and 10% of the way up their gaps, and differ by 11% of the gap. These results aren't independent: the hybrids start from r²SCAN+rVV10's structures and spins, or from each other's, and try no other charge, and r²SCAN+rVV10 takes HSE06's band edges.", "formation_energy_from_the_elements_in_mid_gap": {"about": "The guest comes from its element at 0 K, and any atom that it replaces returns to its own, so no compound limits their chemical potentials. The Fermi level is in the middle of HSE06's gap, and each method has its own lowest charge there. The elements have r²SCAN's structures and magnetic orders in each method, but for weak moments and moves worth under 0.05 eV, and any change that r²SCAN found in a larger supercell is added in each. Unless it's noted otherwise, the r²SCAN and rev-vdW-DF2 values are VASP's, shifted by our DFT code's difference from it on single points in r²SCAN. The HSE06 value comes from the same code and supercells as its levels, with no dispersion forces. The rev-vdW-DF2 value comes from single points in VASP on r²SCAN's structures and spins, at each charge within 0.5 eV of the lowest in r²SCAN. HSE06's and rev-vdW-DF2's formation energies haven't been checked against measurements. HSE06's value rests on elemental Mo, and a hybrid is poorly suited to a metal with partly filled d bands.", "r²SCAN+rVV10": {"program": "VASP, shifted towards our DFT code", "charge": -1, "energy_eV": 5.27}, "HSE06": {"program": "our DFT code", "charge": -1, "energy_eV": 5.29, "by_charge_with_fermi_level_at_valence_band_top_eV": {"0": 5.87, "−1": 5.97, "−2": 7.31}}, "rev-vdW-DF2": {"program": "VASP, shifted towards our DFT code", "charge": -1, "energy_eV": 5.04}, "agreement": {"on_the_sign": "they agree", "spread_eV": 0.25, "spread_as_percent_of_the_mean_size": 5}}, "explaining_quantities": {"about": "These are for the first supercell, and the charges that came out stable, except those whose energy is only an estimate. Each functional relaxes from the last one's structure, and stops once it's predicted to gain under 8 meV more (16 in r²SCAN, after its first step), so distances may be a few hundredths of an Å off its own minimum, or still the last one's. One k-point can split bonds that should be equal, by as much as 6% for a soft centre in a narrow gap, and so a splitting of that size doesn't show a real distortion. A guest's move off its site may be false too. Orbitals are Kohn–Sham ones at the supercell's one k-point, which misses the band edges, and count from that functional's own valence-band top with no correction for the cell's charge, so they aren't transition levels. The nearest atoms needn't all be bonded.", "host_band_edges_on_r²SCAN+rVV10's_structure_with_the_mean_potentials_aligned": {"r²SCAN+rVV10": {"valence_band_top_eV": 0.0, "conduction_band_bottom_eV": 1.02}, "HSE06": {"valence_band_top_eV": -0.29, "conduction_band_bottom_eV": 1.19}}, "host_static_permittivity_in_r²SCAN_principal_values": [5.8, 14.8, 14.8], "r²SCAN+rVV10": {"moments_and_shares": "within VASP's atomic spheres", "nearest_atoms_of_the_replaced_atom_Å": {"S": [2.4, 2.4, 2.4, 2.4, 2.4, 2.41]}, "by_charge": {"0": {"nearest_atoms_Å": {"S": [2.49, 2.49, 2.5, 2.5, 2.55, 2.55]}, "guest_off_its_site_Å": 0.09, "largest_move_of_a_host_atom_Å": 0.15, "the_cell's_moment_μB": 1, "moment_on_the_guest_μB": 0.01, "highest_filled_orbital": {"eV": -0.23, "percent_on_the_guest": 3}, "lowest_empty_orbital": {"eV": 0.12, "percent_on_the_guest": 3}}, "-1": {"nearest_atoms_Å": {"S": [2.49, 2.49, 2.5, 2.5, 2.52, 2.52]}, "guest_off_its_site_Å": 0.07, "largest_move_of_a_host_atom_Å": 0.14, "the_cell's_moment_μB": 0, "highest_filled_orbital": {"eV": 0.28, "percent_on_the_guest": 3}, "lowest_empty_orbital": {"eV": 1.02, "percent_on_the_guest": 15}}, "-2": {"nearest_atoms_Å": {"S": [2.55, 2.55, 2.55, 2.55, 2.56, 2.56]}, "guest_off_its_site_Å": 0.01, "largest_move_of_a_host_atom_Å": 0.17, "the_cell's_moment_μB": 1, "moment_on_the_guest_μB": 0.1, "highest_filled_orbital": {"eV": 0.99, "percent_on_the_guest": 14}, "lowest_empty_orbital": {"eV": 1.18, "percent_on_the_guest": 0}}}}, "HSE06": {"moments_and_shares": "Hirshfeld's and Voronoi's, in our DFT code", "nearest_atoms_of_the_replaced_atom_Å": {"S": [2.39, 2.39, 2.39, 2.39, 2.39, 2.39]}, "by_charge": {"0": {"nearest_atoms_Å": {"S": [2.47, 2.47, 2.48, 2.48, 2.54, 2.54]}, "guest_off_its_site_Å": 0.09, "largest_move_of_a_host_atom_Å": 0.14, "the_cell's_moment_μB": 1, "moment_on_the_guest_μB": 0.04, "highest_filled_orbital": {"eV": -0.32, "percent_on_the_guest": 4}, "lowest_empty_orbital": {"eV": 0.51, "percent_on_the_guest": 4}}, "-1": {"nearest_atoms_Å": {"S": [2.47, 2.48, 2.48, 2.48, 2.5, 2.5]}, "guest_off_its_site_Å": 0.06, "largest_move_of_a_host_atom_Å": 0.13, "the_cell's_moment_μB": 0, "highest_filled_orbital": {"eV": 0.24, "percent_on_the_guest": 4}, "lowest_empty_orbital": {"eV": 1.55, "percent_on_the_guest": 11}}, "-2": {"nearest_atoms_Å": {"S": [2.53, 2.53, 2.54, 2.54, 2.55, 2.55]}, "guest_off_its_site_Å": 0.01, "largest_move_of_a_host_atom_Å": 0.17, "the_cell's_moment_μB": 1, "moment_on_the_guest_μB": 0.12, "highest_filled_orbital": {"eV": 1.18, "percent_on_the_guest": 12}, "lowest_empty_orbital": {"eV": 1.51, "percent_on_the_guest": 0}}}}, "DD-RSH-CAM": {"moments_and_shares": "Hirshfeld's and Voronoi's, in our DFT code", "nearest_atoms_of_the_replaced_atom_Å": {"S": [2.39, 2.39, 2.39, 2.39, 2.39, 2.39]}, "by_charge": {"0": {"no_atom_moved_in_this_functional": true, "nearest_atoms_Å": {"S": [2.48, 2.48, 2.49, 2.49, 2.54, 2.54]}, "guest_off_its_site_Å": 0.09, "largest_move_of_a_host_atom_Å": 0.15, "the_cell's_moment_μB": 1, "moment_on_the_guest_μB": 0.04, "highest_filled_orbital": {"eV": -0.3, "percent_on_the_guest": 4}, "lowest_empty_orbital": {"eV": 0.53, "percent_on_the_guest": 4}}, "-1": {"no_atom_moved_in_this_functional": true, "nearest_atoms_Å": {"S": [2.48, 2.48, 2.48, 2.48, 2.51, 2.51]}, "guest_off_its_site_Å": 0.07, "largest_move_of_a_host_atom_Å": 0.14, "the_cell's_moment_μB": 0, "highest_filled_orbital": {"eV": 0.25, "percent_on_the_guest": 4}, "lowest_empty_orbital": {"eV": 1.53, "percent_on_the_guest": 12}}, "-2": {"no_atom_moved_in_this_functional": true, "nearest_atoms_Å": {"S": [2.53, 2.53, 2.54, 2.54, 2.55, 2.55]}, "guest_off_its_site_Å": 0.01, "largest_move_of_a_host_atom_Å": 0.17, "the_cell's_moment_μB": 1, "moment_on_the_guest_μB": 0.12, "highest_filled_orbital": {"eV": 1.14, "percent_on_the_guest": 12}, "lowest_empty_orbital": {"eV": 1.54, "percent_on_the_guest": 0}}}}}, "structure": {"host": {"relaxed_in": "r²SCAN+rVV10", "relaxed_by": "our DFT code", "cell": {"a": 3.173, "c": 12.436}, "sites": [["Mo", "2c", "1/3", "2/3", 0.25], ["S", "4f", "1/3", "2/3", 0.6249]], "starting_structure": "a measured one from the Crystallography Open Database"}, "defect_in_r²SCAN+rVV10": {"supercell_vectors_Å": [[9.52, 0.0, 0.0], [4.76, 8.244, 0.0], [0.0, 0.0, 12.436]], "the_16_nearest_atoms_from_the_guest_by_charge_Å": {"0": [["S", -0.11, 1.92, 1.58], ["S", -0.11, 1.92, -1.58], ["S", 1.61, -1.07, 1.58], ["S", 1.61, -1.07, -1.58], ["S", -1.75, -1.02, 1.55], ["S", -1.75, -1.02, -1.56], ["Mo", 1.54, 2.76, 0.0], ["Mo", 3.16, -0.06, 0.0], ["Mo", -1.69, 2.79, 0.0], ["Mo", 1.58, -2.87, 0.0], ["Mo", -3.34, -0.06, 0.0], ["Mo", -1.73, -2.87, 0.0], ["S", 3.1, 1.79, 1.54], ["S", 3.1, 1.79, -1.55], ["S", -3.24, 1.78, 1.54], ["S", -3.24, 1.78, -1.55]], "-1": [["S", -0.08, 1.93, 1.57], ["S", 1.63, -1.03, -1.58], ["S", 1.63, -1.04, 1.57], ["S", -0.08, 1.93, -1.58], ["S", -1.72, -1.0, 1.55], ["S", -1.72, -1.0, -1.55], ["Mo", 1.55, 2.79, 0.0], ["Mo", 3.2, -0.06, 0.0], ["Mo", -1.67, 2.79, 0.0], ["Mo", 1.58, -2.84, 0.0], ["Mo", -1.69, -2.85, 0.0], ["Mo", -3.31, -0.05, 0.0], ["S", 3.11, 1.79, 1.54], ["S", 3.11, 1.79, -1.54], ["S", -3.23, 1.81, 1.54], ["S", -3.23, 1.81, -1.54]], "-2": [["S", -0.02, 1.97, 1.61], ["S", -0.02, 1.98, -1.6], ["S", 1.7, -1.01, -1.6], ["S", 1.7, -1.01, 1.61], ["S", -1.72, -1.0, -1.61], ["S", -1.72, -1.0, 1.61], ["Mo", -1.61, 2.8, 0.0], ["Mo", 1.59, 2.81, 0.0], ["Mo", 1.63, -2.81, 0.0], ["Mo", 3.24, -0.04, 0.0], ["Mo", -3.26, -0.02, 0.0], ["Mo", -1.64, -2.82, 0.0], ["S", 3.15, 1.81, -1.54], ["S", 3.15, 1.81, 1.54], ["S", -3.18, 1.83, 1.54], ["S", -3.18, 1.83, -1.54]]}}}, "notes": {"on all the methods": ["Charges from +1 to −3 were calculated, in a supercell of 54 atoms whose images lie 9.5 Å apart. There, at one mean-value k-point, away from Γ, VASP relaxed 37 defect structures with PBEsol, and then, with r²SCAN+rVV10, the best at each charge that the defect held. A relaxation stops, often at its first step in the second functional, once it is predicted to gain under 4 meV more in the first or 8 meV in the second (16 after its first step), and that gain is counted. One that runs out of steps may have up to 50 meV left. The size correction (after Kumagai and Oba) uses a static permittivity of 5.8 to 14.8 by axis. That correction takes the crystal as uniform, and served for the search's comparisons of sites, structures and spins in PBEsol and r²SCAN+rVV10, and for relaxation energies. For the formation energies and levels it was then replaced, in each functional and supercell, by a like correction for a Gaussian charge in a stack of dielectric slabs, one for each layer, with 0.7 Å of vacuum between them and the same overall permittivities. That includes a dipole across the nearest gap between layers, whose size was matched to the far atoms' potentials. None of the tests against measurements used the slabs. Of the structures in PBEsol, 16 began from random distortions, at charges of +1, 0, −1 and −2. Where PBEsol left other forms near the best there, the lowest few were relaxed in r²SCAN+rVV10 too. That stage found no clearly lower state that is counted.", "Each layer's mean position in its plane was held, since in a supercell one defect can make whole layers slide, as it couldn't in a large crystal. That near the conduction-band bottom, and at so high a charge, (−1/−2) may not lie in the gap at all, given the error of the correction for the cell's size.", "Only the nearest neighbours are listed, so longer bonds may be left out.", "Every value leaves out spin–orbit coupling, which in r²SCAN+rVV10 hardly changes the host's gap.", "The host was relaxed with its symmetry kept. On a coarser k-mesh that both codes took, VASP's gap with the supercell's PAW files differs from our DFT code's in HSE06 by +0.013 eV (+0.9%), and in DD-RSH-CAM by +0.011 eV (+0.7%).", "DD-RSH-CAM's share of exact exchange comes from the electronic permittivity in r²SCAN, and wasn't made self-consistent. Fitted to the screening in the random-phase approximation on r²SCAN's bands, its inverse range is 1.39 Å⁻¹.", "The search can still miss a lower structure. In 91 settled defects of a random sample, twelve further random starting structures at each charge that they held lowered the least energy at some Fermi level by over 0.1 eV in 11, in r²SCAN's first supercell. The median of those falls was 0.4 eV (17% of the gap), and the largest 1.9 eV. Counting unstable charges too, 27 of 424 states fell by over 0.1 eV. This record's values include no such further random structures.", "To scale any error here, 0.1 eV is 6.8% of this crystal's gap in HSE06. The tests and other runs of ours that the methods' notes cite mostly used earlier builds of the programs."], "on r²SCAN+rVV10": ["Aligned by the mean electrostatic potential, HSE06's valence-band top lies 0.29 eV below r²SCAN+rVV10's, and its conduction-band bottom 0.17 eV above r²SCAN+rVV10's, whose gap is 1.02 eV with the supercell's settings. Unless it is said below, a deep level stays put while those edges move, so its depth changes by that edge's shift.", "With r²SCAN+rVV10, VASP also relaxed the states that are stable or nearly so in a larger supercell, of 114 atoms whose images lie 13.8 Å apart, and corrected them likewise. That changed their energies by −0.06 eV at 0, −0.24 eV at −1 and −0.27 eV at −2. In that cell they and the perfect crystal were last relaxed with four k-points in place of one, which by itself changed their energies by up to 0.01 eV. One more state was run in that cell, but at a charge of +1, a carrier that was held in the first cell didn't stay localised there by our test, which can be too strict, so its energy is less sure. The results include those changes, while the structures and the relaxation that follows a capture are the first cell's. Any other charge takes the change of the nearest one that was repeated. Counting from the valence-band top, the first cell alone gave (0/−1) at 0.45 eV; (−1/−2) at 1.41 eV. A still larger cell might move (0/−1) and the formation energy by up to as much again, either way.", "Where one more hole or electron leaves the structure and the other spins much as they were, the number of such carriers that are taken to move with their band edge grows by at most one, and beyond the stable charges it doesn't fall. ", "No positive state was found to be stable in the gap (though the crossing (+1/0) lies only 0.06 eV inside the valence band).", "At a charge of 0, with one unpaired electron and 82% of the atoms' spin on four Mo, it has 6 S at 2.49 to 2.55 Å, where Mo had 6 S at 2.40 Å. At a charge of −1, it has 6 S at 2.49 to 2.52 Å, where Mo had 6 S at 2.40 Å. At a charge of −2, with one unpaired electron and 73% of the atoms' spin on one Sb, one Mo and six S, it has 6 S at 2.55 Å, where Mo had 6 S at 2.40 Å.", "At a charge of 0 the defect can capture an electron from the conduction-band bottom, which frees 1.21 eV. The atoms then move, by 0.7 amu^½ Å in mass-weighted distance, and give 0.04 eV to phonons, so the emission peaks at 1.17 eV. They relax too little within the cell for the phonons' energy to be told from noise, but by a classical estimate the band is 0.11 eV wide at half its height at 300 K. As it came, that energy is 30 meV, for a Huang–Rhys factor of 1.4, which is only for information. The two states' parabolas cross 8.1 eV up, which is the classical barrier to capture without light. Any error in HSE06's gap passes into these energies. With so little relaxation the barrier can't be told from noise either. In our tests of an earlier version of this method in GaN, emission peaks were 0.15 to 0.9 eV too low, or 4 to 26% of its gap.", "At a charge of −3, where it isn't stable, the last carriers may be the band's own, which only so small a cell holds near the defect. The level (−1/−2) lies inside r²SCAN's own conduction band, and would leave the gap if it moved with that edge to HSE06's.", "The chemical potentials rest on energies at 0 K in r²SCAN+rVV10, by our DFT code, of the elements, the host and any competing phases, each relaxed within its symmetry and searched for lower magnetic states in small cells. Those phases were picked from lists of known and predicted crystals by earlier calculations and learned potentials' estimates, so one may have been missed. Unmeasured cells that seem to be only the host with a little of the guest weren't counted."], "on HSE06": ["Our DFT code then relaxed the perfect cell and six of the defect's structures in HSE06, on the same lattice but without dispersion forces. The perfect cell's atoms moved by up to 0.02 Å, which gained 0.14 eV, and the defect's structures were given the same moves beforehand. The valence-band top and the gap of 1.35 eV are HSE06's by our DFT code for the crystal's own cell, whose atoms were relaxed likewise, but on a k-mesh and with its symmetry kept. That narrowed the gap by 0.13 eV.", "At each structure's end our DFT code searched for a lower electronic state, with the net spin free. The atoms were held in that search, so it can miss a state that is lower only once they have moved. At a charge of +1 the state that counts is that search's, with opposed moments and no net spin, and lies 0.03 eV below the state with no net spin from which the search began, which is part of its gain on relaxing. At a charge of −3 it found a state 0.11 eV lower, with a net moment of 0.0 μB, which isn't counted, since a carrier is in a band or a wide orbital there, which gains too much by exchange with itself in so small a cell.", "At a charge of +1 the defect was also relaxed from the structure and spin that it has in DD-RSH-CAM, which gave no clearly lower state that it holds tightly.", "With r²SCAN+rVV10, VASP also relaxed the states that are stable or nearly so in a larger supercell, of 114 atoms whose images lie 13.8 Å apart, and corrected them likewise. That changed their energies by −0.06 eV at 0, −0.24 eV at −1 and −0.27 eV at −2. In that cell they and the perfect crystal were last relaxed with four k-points in place of one, which by itself changed their energies by up to 0.01 eV. One more state was run in that cell, but at a charge of +1, a carrier that was held in the first cell didn't stay localised there by our test, which can be too strict, so its energy is less sure. HSE06 wasn't run in that cell, and its energies at those charges are given the same changes. A still larger cell might move a level by up to as much again, either way. Any other charge takes the change of the nearest one that was repeated.", "As the Fermi level rises through the gap, the defect's charge goes from 0 to −1, then −2. (0/−1) lies 0.10 eV above the valence-band top and 1.25 eV below the conduction-band bottom. (−1/−2) lies 1.34 eV above the valence-band top and 0.01 eV below the conduction-band bottom. No positive state was found to be stable in the gap (though the crossing (+1/0) lies only 0.21 eV inside the valence band).", "Counting from the valence-band top, the study from r²SCAN+rVV10's energies, in HSE06's gap of 1.48 eV on r²SCAN's structure, has (0/−1) at 0.27 eV; (−1/−2) at 1.39 eV.", "At a charge of 0, with one unpaired electron and 70% of the atoms' spin on three Mo, it has 6 S at 2.47 to 2.54 Å, where Mo had 6 S at 2.39 Å. At a charge of −1, it has 6 S at 2.47 to 2.50 Å, where Mo had 6 S at 2.39 Å. At a charge of −2, with one unpaired electron and 71% of the atoms' spin on one Sb, six S and one Mo, it has 6 S at 2.54 Å, where Mo had 6 S at 2.39 Å.", "The defect's own relaxation in HSE06 gained 0.04 eV at +1, 0.00 eV at 0, 0.01 eV at −1, 0.00 eV at −2 and 0.01 eV at −3."], "on DD-RSH-CAM": ["Our DFT code then relaxed the perfect cell and seven of the defect's structures in DD-RSH-CAM, on the same lattice but without dispersion forces. The perfect cell's atoms moved by up to 0.02 Å, which gained 0.14 eV, and the defect's structures were given the same moves beforehand. The valence-band top and the gap of 1.38 eV are DD-RSH-CAM's by our DFT code for the crystal's own cell, whose atoms were relaxed likewise, but on a k-mesh and with its symmetry kept. That narrowed the gap by 0.11 eV. DD-RSH-CAM's share of exact exchange falls from 100% at short range to 8% at long range, which is the inverse of the crystal's electronic permittivity, and is half way between at 0.3 Å. Where a band edge is made of d levels whose shell isn't full, DD-RSH-CAM's gap can be far too wide: by 1 to 3 eV in the monoxides from MnO to NiO (Liu et al., 2020, J. Phys.: Condens. Matter 32, 015502). In our tests it is 0.7 eV too wide in TiO₂, whose shell is empty, and in LiCoO₂, whose cobalt has no moment, it is 6.5 eV where HSE06 gives 4.2.", "At each structure's end our DFT code searched for a lower electronic state, with the net spin free. The atoms were held in that search, so it can miss a state that is lower only once they have moved. At a charge of −3 the state that counts is that search's, with opposed moments and no net spin, and lies 0.15 eV below the state with no net spin from which the search began, which is part of its gain on relaxing.", "At a charge of +1 the defect was also relaxed from the structure and spin that it has in HSE06, which gave no clearly lower state that it holds tightly. At a charge of −3 the defect was also relaxed from the structure and spin that it has in HSE06, which gave no clearly lower state that it holds tightly.", "With r²SCAN+rVV10, VASP also relaxed the states that are stable or nearly so in a larger supercell, of 114 atoms whose images lie 13.8 Å apart, and corrected them likewise. That changed their energies by −0.06 eV at 0, −0.24 eV at −1 and −0.27 eV at −2. In that cell they and the perfect crystal were last relaxed with four k-points in place of one, which by itself changed their energies by up to 0.01 eV. One more state was run in that cell, but at a charge of +1, a carrier that was held in the first cell didn't stay localised there by our test, which can be too strict, so its energy is less sure. DD-RSH-CAM wasn't run in that cell, and its energies at those charges are given the same changes. A still larger cell might move a level by up to as much again, either way. Any other charge takes the change of the nearest one that was repeated.", "As the Fermi level rises through the gap, the defect's charge goes from 0 to −1, then −2. (0/−1) lies 0.14 eV above the valence-band top and 1.24 eV below the conduction-band bottom. (−1/−2) lies 1.35 eV above the valence-band top and 0.02 eV below the conduction-band bottom. No positive state was found to be stable in the gap (though the crossing (+1/0) lies only 0.21 eV inside the valence band).", "Counting from the valence-band top, the study from r²SCAN+rVV10's energies, in HSE06's gap of 1.5 eV, has (0/−1) at 0.27 eV; (−1/−2) at 1.39 eV. That puts (0/−1) 1.21 eV and (−1/−2) 0.09 eV below HSE06's conduction-band bottom.", "At a charge of 0, with one unpaired electron and 71% of the atoms' spin on three Mo, it has 6 S at 2.48 to 2.54 Å, where Mo had 6 S at 2.39 Å. At a charge of −1, it has 6 S at 2.48 to 2.51 Å, where Mo had 6 S at 2.39 Å. At a charge of −2, with one unpaired electron and 68% of the atoms' spin on one Sb, six S and one Mo, it has 6 S at 2.54 Å, where Mo had 6 S at 2.39 Å.", "The defect's own relaxation in DD-RSH-CAM gained 0.01 eV at +1, 0.00 eV at 0, 0.00 eV at −1, 0.00 eV at −2 and 0.16 eV at −3."]}, "run_times": ["HSE06 single point, with a search for lower states, in our DFT code (54 atoms): 192 s on 8 vCPUs (AMD EPYC).", "HSE06 relaxation, with a search for lower states, in our DFT code, 6 runs (54 atoms): 106 to 1,505 s each on 8 vCPUs (AMD EPYC, Intel Xeon).", "HSE06 band edges of the host in our DFT code (6 atoms): 6 s on 16 vCPUs (AMD EPYC).", "HSE06 relaxation of the host's own cell in our DFT code (6 atoms): 13 s on 8 vCPUs (AMD EPYC).", "HSE06 band edges of the host in our DFT code (6 atoms): 16 s on 8 vCPUs (Intel Xeon).", "DD-RSH-CAM single point, with a search for lower states, in our DFT code (54 atoms): 242 s on 8 vCPUs (AMD EPYC).", "DD-RSH-CAM relaxation, with a search for lower states, in our DFT code, 6 runs (54 atoms): 112 to 1,968 s each on 8 vCPUs (AMD EPYC, Intel Xeon).", "DD-RSH-CAM band edges of the host in our DFT code (6 atoms): 6 s on 16 vCPUs (AMD EPYC).", "DD-RSH-CAM relaxation of the host's own cell in our DFT code (6 atoms): 11 s on 8 vCPUs (AMD EPYC).", "DD-RSH-CAM band edges of the host in our DFT code (6 atoms): 17 s on 8 vCPUs (Intel Xeon).", "HSE06 relaxation, with a search for lower states, in our DFT code (54 atoms): 36 s on one H200.", "DD-RSH-CAM relaxation, with a search for lower states, in our DFT code, 2 runs (54 atoms): 37 to 38 s each on one H200.", "HSE06 single point of a reference in our DFT code, 2 runs (1 to 2 atoms): 11 to 18 s each on 8 vCPUs (AMD EPYC).", "r²SCAN+rVV10 single point, with a search for lower states, in our DFT code, 4 runs (54 atoms): 63 to 111 s each on 8 vCPUs (AMD EPYC).", "r²SCAN+rVV10 single point of a reference in our DFT code, 2 runs (1 to 2 atoms): 4 to 10 s each on 8 vCPUs (AMD EPYC).", "G₀W₀ of the host in our DFT code (6 atoms): 5 s on 32 vCPUs (AMD EPYC).", "G₀W₀ of a doped supercell in our DFT code (54 atoms): 45 s on 16 vCPUs (AMD EPYC)."]}